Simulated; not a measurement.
{"formula": "Rb2AgCrCl6", "space_group": "Fm-3m", "property": "refractive index and optical absorption", "method": {"name": "r²SCAN+U+rVV10 by independent particles, moved to HSE06's gap, without excitons, local fields, phonons or spin–orbit coupling", "program": "dft", "known_error": "We have no test on magnets, and in our tests on 54 other crystals with direct gaps over 1.2 eV, it missed the refractive index measured below the gap by 3% on average."}, "notes": ["In a magnet one shift for all transitions is crude, and those within an ion's own shell, which colour many such crystals, are missing. Its magnetic order, with its orbitals, has less symmetry than the given structure, and so adds to any difference between polarisations. Domains, or warmth, would average that part out.", "The onsets share the error of HSE06's gap. In our tests on 44 magnetic insulators of 3d metals, HSE06 missed the measured gap, mostly an edge of absorption, by 0.7 eV on average, and was usually too wide.", "The remaining notes are on the crystal's structure and ground state.", "In our tests on five chlorides and bromides, the gap in r²SCAN with a U was up to 1.5 eV too narrow.", "r²SCAN+U+rVV10 can choose the wrong magnetic order, or give one to a crystal that really has none."], "caution": "Some of these results are doubtful; see the notes after them.", "values": {"refractive_index_at_long_wavelengths": 1.94, "electronic_permittivity": 3.77, "refractive_index_at_589_nm": 2.05, "abbe_number": 8.6, "onset_of_direct_absorption_at_1_per_μm_eV": 2.96, "onset_above_band_gap_eV": 0.0, "onset_of_direct_absorption_at_10_per_μm_eV": 3.19, "direct_absorption_at_589_nm_per_μm": 0, "efficiency_of_an_ideal_solar_cell_0.5_μm_thick_by_direct_absorption_percent": 5.0}, "structure": {"cell": {"a": 10.02}, "sites": [["Rb", "8c", 0.25, 0.25, 0.25], ["Ag", "4a", 0, 0, 0], ["Cr", "4b", 0.5, 0.5, 0.5], ["Cl", "24e", 0.2643, 0, 0]], "relaxed_in": "r²SCAN+U+rVV10 (U = 1 eV on Cr)", "starting_structure": "a calculated one from the Alexandria database"}, "ground_state": {"method": "r²SCAN+U+rVV10", "program": "dft", "energy_above_hull_meV_per_atom": 0, "magnetic_order": "antiferromagnetic"}, "notes_on_the_results": {"notes": ["Every transition is moved up by 1.00 eV, which makes the least direct gap 2.96 eV, as in HSE06. That is also its band gap.", "The transition across r²SCAN+U+rVV10's least direct gap is weak: its Kane energy 2|p|²/m is 0.75 eV, as a mean over polarisations. That is summed over the 2 transitions within about 0.03 eV of the lowest. The first transition at that point whose mean Kane energy is 1 eV or more lies 0.76 eV higher.", "Some polarisation reaches 1 per μm at 2.96 eV, and at 3.06 eV all of them do, a spread of 0.10 eV.", "Up to 10 eV, the mean ε₂, smoothed by 0.1 eV, has peaks of 5.4 at 3.8 eV, 2.0 at 5.4 eV and 3.1 at 6.3 eV.", "Sunlight (AM1.5G) offers 2.1 mA/cm² above the band gap of 2.96 eV, of which a film 500 nm thick on a mirror, with no reflection at its front, absorbs 2.1. With only the radiative loss of a perfect absorber with that gap, a film's efficiency would be 5.0%.", "The order of its spins splits polarisations that the given structure makes alike, so the spread of the onsets is unsure, and the birefringence may owe something to that order."]}, "run_times": {"this_property": ["HSE06 single point with band energies (20 atoms, 16 k-points, bands at 2 k-points, spin-polarised): 93 s on 16 vCPUs (Intel Xeon).", "r²SCAN+U+rVV10 single point with independent-particle optics (20 atoms, 108 k-points, 195 bands, k·p interpolation between the k-points, spin-polarised): 1.8 min on 16 vCPUs (Intel Xeon).", "r²SCAN+U+rVV10 single point with independent-particle optics (20 atoms, 108 k-points, 1 k-point for the optics, 45 empty bands, spin-polarised): 55 s on 16 vCPUs (Intel Xeon).", "Together these used 67 vCPU-minutes."]}}